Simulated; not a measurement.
{"formula": "Ba5Nb2O10", "space_group": "Cmc2_1", "property": "Bader charges", "method": {"name": "r²SCAN, with Bader's analysis of the density", "program": "our DFT code", "known_error": "In our tests on over 100 crystals, our DFT code's and VASP's mean charges of an element differed by 0.01 e in the median, and by about 0.3 e at most, in perchlorates, where our DFT code's match a calculation with all the electrons."}, "notes": ["Sites are numbered by element in the order of the structure's list, and are given only where an element's atoms differ by 0.05 e or more.", "A Bader charge is not an oxidation state: in a salt it's usually smaller, and in an alloy it also counts how the atoms share the space.", "Our own script averages the atoms' charges, and gives any maximum of the density on a bond between two like atoms of a non-metal or metalloid to those atoms.", "The remaining notes are on the crystal's structure and ground state.", "In a wide-gap oxide of Ti, V, Nb, Ta, Mo or W, the gap in r²SCAN is typically 0 to 15% below the measured edge of absorption, by our tests."], "structure": {"cell": {"a": 6.045, "b": 10.603, "c": 18.197}, "sites": [["Ba", "4a", 0, 0.0038, 0], ["Ba", "4a", 0, 0.0047, 0.2302], ["Ba", "4a", 0, 0.3111, 0.3874], ["Ba", "4a", 0, 0.3245, 0.6139], ["Ba", "4a", 0, 0.3477, 0.8425], ["Nb", "4a", 0, 0.3356, 0.0355], ["Nb", "4a", 0, 0.3407, 0.1967], ["O", "4a", 0, 0.071, 0.366], ["O", "4a", 0, 0.193, 0.1272], ["O", "4a", 0, 0.4769, 0.9734], ["O", "4a", 0, 0.4874, 0.7332], ["O", "8b", 0.2218, 0.407, 0.1109], ["O", "8b", 0.2289, 0.2373, 0.9904], ["O", "8b", 0.2398, 0.2847, 0.2549]], "relaxed_in": "r²SCAN", "starting_structure": "a calculated one from the Alexandria database"}, "values": {"mean_charges_e": {"Ba": 1.57, "Nb": 2.77, "O": -1.34}, "charges_of_unlike_sites_e": {"Ba1": 1.57, "Ba2": 1.57, "Ba3": 1.53, "Ba4": 1.62, "Ba5": 1.55, "O1": -1.46, "O2": -1.35, "O3": -1.29, "O4": -1.33, "O5": -1.36, "O6": -1.32, "O7": -1.3}, "mean_basin_volumes_Å3": {"Ba": 24.2, "Nb": 9.0, "O": 15.3}}, "ground_state": {"method": "r²SCAN", "program": "our DFT code", "energy_above_hull_meV_per_atom": 17, "magnetic_order": "none"}, "run_times": {"this_property": ["Our DFT code, r²SCAN single point with Bader charges (34 atoms, 72 k-points): 23 s on 16 vCPUs (AMD EPYC)."]}}